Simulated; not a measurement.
{"formula": "InN", "space_group": "Fm-3m", "property": "lattice thermal conductivity", "of": {"temperature_K": 600}, "method": {"name": "the phonons' Boltzmann equation with three-phonon, four-phonon and isotope scattering, and wave-like tunnelling between branches, on forces from r²SCAN", "program": "The DFT code, phono3py 4.13 and FourPhonon 1.3, with our own scripts for the force constants", "known_error": "In our tests near 300 K, some in PBEsol, crystals that were too anharmonic for this method or had imaginary modes came out at 0.3 to 4 times the measured value."}, "notes": ["Wavevectors q are in the reciprocal axes of the conventional cell.", "The remaining notes are on the crystal's structure and ground state.", "A real form can lie above another if it is made at high pressure or temperature. DFT can also misrank two forms, as r²SCAN puts rutile above anatase, and hcp Co above bcc."], "caution": "Some of these results are doubtful; see the notes after them.", "values": {"conductivity_W_per_m_K": null}, "structure": {"cell": {"a": 4.655}, "sites": [["In", "4a", 0, 0, 0], ["N", "4b", 0.5, 0.5, 0.5]], "relaxed_in": "r²SCAN", "starting_structure": "a calculated one from the Materials Project"}, "ground_state": {"method": "r²SCAN", "program": "dft", "energy_above_hull_meV_per_atom": 169, "magnetic_order": "none"}, "notes_on_the_results": {"notes": ["The conductivity isn't settled, since at 600 K the calculated widths of its phonons are on average 10.4% of their frequencies, and we trust this perturbation theory only up to 8%. The fitted force constants give no imaginary phonon.", "The solution itself came to 6.42 W/(m K), as a mean over directions. That and the figures below may be far off, and count as no values. In our tests, crystals that were too anharmonic mostly came out at 0.4 to 0.9 times their measured conductivities, but CuI at 4 times. The force constants were fitted to the forces in 72 randomly displaced supercells, with Born charges found by perturbation theory with r²SCAN.", "The heat capacity is 3.13 MJ/(m³ K). In displacements as large as classical thermal motion's, the cubic forces are 23% of the harmonic ones. The strongest bonds set that figure, which says little of a loosely held atom. Over all the modes, most of which carry little heat, the phonons' widths are on average 10.4% of their frequencies. Four-phonon collisions make 16% of the scattering of those that carry the heat.", "Half of the heat is carried by phonons below 80 cm⁻¹, and nine tenths below 302, in a spectrum that reaches 563. Half is carried by free paths of over 20 nm, in modes that hold 0.84% of the heat capacity. Half is carried by phonons that are faster than 3.7 km/s, and half by those that live longer than 5.1 ps. These medians follow whichever modes still carry the heat, so more scattering can raise them.", "By frequency, in steps of 50 cm⁻¹ from zero, the shares of the heat are 32, 26, 19, 9, 3, 1, 4 and 4%, with 2% above 400. By branch, counted from the lowest at each wavevector, they are 15, 38, 36, 5, 6 and 1%.", "These are the 8 modes with the largest shares of the heat on this mesh of 9,261 wavevectors, each with its number of equivalent wavevectors, its frequency, speed and lifetime, and their joint share: branch 3 at q = (1/21, 1/21, 1/21), ×8, 39 cm⁻¹, 6.5 km/s, 55 ps, 10.0%; branch 2 at q = (2/21, 2/21, 0), ×12, 37 cm⁻¹, 3.7 km/s, 82 ps, 5.7%; branch 1 at q = (2/21, 0, 0), ×6, 26 cm⁻¹, 3.8 km/s, 120 ps, 5.1%; branch 2 at q = (2/21, 0, 0), ×6, 26 cm⁻¹, 3.8 km/s, 120 ps, 5.1%; branch 2 at q = (4/21, 2/21, 0), ×24, 57 cm⁻¹, 3.3 km/s, 28 ps, 2.5%; branch 2 at q = (1/7, 1/21, 1/21), ×24, 41 cm⁻¹, 3.4 km/s, 20 ps, 2.0%; branch 3 at q = (1/7, 1/21, 1/21), ×24, 70 cm⁻¹, 6.0 km/s, 6.0 ps, 1.9%; branch 3 at q = (2/21, 2/21, 0), ×12, 61 cm⁻¹, 6.1 km/s, 9.6 ps, 1.8%. The modes nearest Γ also stand for the longer waves that the mesh misses, so their shares, and those of the lowest frequencies, depend on the mesh. The four-phonon rates are sampled at random, so the lifetime and share of a mode that is scattered mostly that way can be far off.", "It would be 21% higher without four-phonon scattering, the same with one isotope of each element, and 1% lower by relaxation times, which treat every collision as resisting the flow. Tunnelling between modes gives 5% of it, or 0.35 W/(m K), which is left out of the shares of the heat above. Our own correction for the longest sound waves, which phono3py's mesh samples poorly, gives 10% of the conductivity. In grains of 100 nm, whose walls scatter every phonon, it is 4.43 W/(m K), or 69% as much. Of the heat in those grains, tunnelling aside, half is carried below 120 cm⁻¹ and nine tenths below 340, and the lowest three branches carry 83%. Tunnelling isn't calculated again for the mean values without four-phonon scattering, with one isotope of each element and in grains, but is held at 0.35 W/(m K).", "By the fitted force constants, the lowest optical mode at Γ is 283 cm⁻¹, with 89% of its kinetic energy on N and 11% on In; and the lowest mode of the waves that double the cell, at L, is 122 cm⁻¹, moving the atoms mostly across the wavevector, with 100% of its kinetic energy on In.", "At 600 K its phonons are strongly damped. Heat then also shifts their frequencies, which is left out, and can change the value by a third or more.", "A separate calculation of its harmonic spectrum, by frozen waves, found no imaginary mode at its own wavevectors.", "The remaining notes are on the crystal's structure and ground state.", "The crystal lies 169 meV per atom above another structure of this formula, a measured one (COD 1010169) in space group P6_3mc.", "In r²SCAN, a gap as narrow as this crystal's is often half the real one, or less."]}, "run_times": {"this_property": ["Drawing of randomly displaced supercells: 1 s on 4 vCPUs (AMD EPYC).", "r²SCAN single point, 30 runs: from 11 s (18 atoms, 72 k-points) to 81 s (22 atoms, 75 k-points) on 4 vCPUs, summing to 16 min.", "r²SCAN single point, 42 runs: from 6 s (18 atoms, 90 k-points) to 22 s (32 atoms, 72 k-points) on 16 vCPUs, summing to 8.2 min.", "r²SCAN single point, 4 runs (30 atoms): from 3 s to 3 s (both of those: 108 k-points) on one H100 GPU, summing to 13 s.", "r²SCAN DFPT permittivity and Born charges with their ground state (2 atoms, 10×10×10 k-mesh, 13×13×13 k-mesh for the density and further k-points of its own for the field's response): 11 s on 4 vCPUs (AMD EPYC).", "phono3py and FourPhonon, phonon Boltzmann transport with three-phonon scattering and randomly sampled four-phonon processes, after a fit of force constants to given forces (2 atoms, 9,261 three-phonon q-points): 1.8 min on 16 vCPUs (AMD EPYC).", "Together these used 3.8 vCPU-hours and 13 s of an H100."]}}